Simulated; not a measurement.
{"step": "Al(N(CH3)2)3* → Al(N(CH3)2)2* + N(CH3)2*", "covered_by": "I*, 11 in the cell, or 5.4 a nm²", "face": "Al₃Sc(111)", "about": "Part of a network of reactions for the thermal atomic layer deposition of Al3Sc on itself. The slab was cut from the crystal at rev-vdW-DF2's lattice (a = 4.094 Å), and is 7.3 Å thick, with its lowest 50% of atoms held and Al and Sc outermost. In rev-vdW-DF2 it had the lowest surface energy of 9 endings of 5 low-index faces that aren't polar, each in its smallest cell, at chemical potentials midway between those of the film's equilibria with its two neighbouring solids. In rev-vdW-DF2's tests of this slab with Cl, CO and an adatom, a finer k-mesh than the energies' moved an energy of adsorption by up to 0.03 eV (2.3%), a wider cell (where the site was the same) by 0.04 eV (2.8%), and more held layers by 0.11 eV (7.6%), where the percentages are of those energies' mean size.", "method": "Plane-wave PAW DFT in our DFT code. rev-vdW-DF2 made the structures and vibrations, from starts that learned potentials proposed, and r²SCAN+rVV10, optB88-vdW and RPBE are single points on those structures. optB88-vdW is close kin to rev-vdW-DF2, so their agreement shows little. RPBE has no dispersion, so it binds large fragments too weakly, to the slab and to each other. A star marks what is adsorbed. Energies are electronic, with no zero-point energy unless they say so. PET-MAD ran with D3 dispersion. The slab is Al84Sc28, with its lowest 56 atoms held, in a cell of 2.03 nm² by 27.5 Å, with a dipole correction. Its k-mesh is 2×2 shifted for structures and 2×2 shifted for energies, which are extrapolated from a Gaussian smearing of 0.2 eV. Each energy had a search for lower electronic states. rev-vdW-DF2's also tested for a magnet, and the other methods have spin only where it found one. In a bond or a structure the slab's atoms are marked (s) and the layer's (l), and z is from the slab's highest atom under the layer alone. Atoms count as bonded within 1.22 times the sum of their covalent radii plus 0.1 Å, and hollows of different stacking aren't told apart. Wavenumbers are with the slab held still, so by the reduced mass the stretch of a bond to one of its atoms is too low, by up to about half where that atom is much the lighter. The layer is held still too, so the stretch of a heavy atom's bond to one of its light atoms can be several times too low. The layer's copies are spectators, and whatever the equation names is added to them. Every structure has that same count, which stay whole on the slab but are arranged anew, and its energy is taken against the layer alone, as its own search arranged it, which needn't be the lowest way. What is added can squeeze the spectators into the rest of a small cell, which can cost more than on a wide face at this coverage. Only a metal atom that is added, bare or in a complex, may bond to spectators, and not if one of its ligands is their like. Any other bond to one counts as another species, and so as another step. Whether such a layer would form, or last at a process's temperature, isn't tested here. Each reactant and product is at its lowest found, in a cell of its own with the whole layer. But Al(N(CH3)2)3* was sought by landing the free molecule, so a lower form may lie behind a barrier. A path may pass through such a form, and the values still count from the given one.", "the_layer_alone_in_rev-vdW-DF2": {"copies_by_their_bonds": {"I to 2 Al and 1 Sc": 6, "I to 1 Al and 1 Sc": 5}}, "search": "The learned potential PET-MAD began 18 scans and 40 guesses with the bonds half made, tried tops in 96 further arrangements of the spectators, and refined the lowest. DFT tried 3 of its lowest paths, and a lower one may exist. Moves between sites, of the spectators too, are taken to be faster than the step.", "known_errors": ["Against 15 barriers of small molecules on Ru, Rh, Ir and NiAl, derived from measurements (three are those of functionals that match molecular beams, one of them RPBE), the mean absolute error was 0.41 eV (46% of the mean size) in rev-vdW-DF2, 0.50 (55%) in r²SCAN+rVV10, 0.35 (39%) in optB88-vdW and 0.16 (18%) in RPBE. On average rev-vdW-DF2 put the 7 from the gas 0.56 eV (77%) too low, the 5 splittings on the surface 0.29 eV (31%) too low and the 3 recombinations 0.28 eV (22%) too high. In rev-vdW-DF2, 29 differences between them of over 0.2 eV (0.87 on average) were 58% off, and 86% had the right sign. So rev-vdW-DF2 missed our pass mark (0.2 eV and 25%, with differences under 50% off and 85% right in sign). RPBE met it. Trends between faces are barely tested. No measured case had a halogen, a precursor or a large ligand, or was on Mo or a silicide.", "In all 26 whole reactions that were checked against tabulated enthalpies (of metal halides, carbonyls and RuO₄), all four methods put the way from the gaseous precursor to the film too far uphill, by a mean 1.6 to 1.9 eV a molecule (47% to 57% of the mean size). Their spread doesn't show this error, and how it's shared among the steps is unknown.", "That check is of clean faces. Among spectators only two values were checked, water's binding among O on Ru and CO's barrier to burning among O on Rh (with 0.44 of a layer, against the measured 0.5), and the mean absolute error was 0.18 eV (20% of the mean size) in rev-vdW-DF2, 0.33 (37%) in r²SCAN+rVV10, 0.18 (21%) in optB88-vdW and 0.27 (30%) in RPBE. These are too few for a pass.", "A lower arrangement may exist. A fragment that is no step's reactant has seldom had such a start.", "Of 161 random states and tops on covered faces, a search twice as long from another seed found one lower by over 0.1 eV for 29 (18%), by 1.12 eV at most, and only a higher one for 25. It found one for 1 of the 2 that had none.", "In 14 random cases with no spin in the narrower cells, VASP's r²SCAN+rVV10 gave the saddles' heights over their two ends within 0.008 eV of this program's on average (1.0% of their mean size), and 0.04 eV at worst."], "outcome": "The top is a saddle that was converged on DFT's forces, with a negative curvature along its mode. DFT relaxations from its two sides gave the structures before and after it. Those could stop at 0.05 eV/Å, so either may be a shelf and no true minimum.", "top_above_the_reactants_eV": {"covered": {"rev-vdW-DF2": 1.05, "r²SCAN+rVV10": 1.08, "optB88-vdW": 1.03, "RPBE": 0.29, "range": "0.79 eV, 92% of their mean size (0.05 eV without RPBE)"}, "clean": {"rev-vdW-DF2": 0.49, "r²SCAN+rVV10": 0.51, "optB88-vdW": 0.54, "RPBE": 0.57}}, "top_above_the_free_molecule_eV": {"covered": {"rev-vdW-DF2": 0.2, "r²SCAN+rVV10": 0.2, "optB88-vdW": -0.04, "RPBE": 1.94, "range": "1.98 eV, 333% of their mean size (0.24 eV without RPBE)", "signs": "differ"}, "clean": {"rev-vdW-DF2": -1.54, "r²SCAN+rVV10": -1.62, "optB88-vdW": -1.59, "RPBE": 0.25}}, "rise_of_the_top_from_the_clean_face_eV": {"rev-vdW-DF2": 1.74, "r²SCAN+rVV10": 1.82, "optB88-vdW": 1.55, "RPBE": 1.7, "range": "0.27 eV, 16% of their mean size (0.27 eV without RPBE)", "signs": "agree"}, "rates": {"about": "By transition-state theory, at kT/h over the highest in free energy of the top and the two sides, with no tunnelling, diffusion or count of equivalent paths. Where two fragments meet, a constant is per site, and is to be multiplied by both coverages. The adsorbate's atoms vibrate harmonically on a rigid slab, with imaginary modes and those under 50 cm⁻¹ raised to that, which understates the entropy of what is loosely bound. They leave out the layer's own vibrations and the entropy of its arrangements. The products apart have no energy here, so no rise to them is counted.", "°C": [200, 300, 400], "forward": {"rev-vdW-DF2_zero_point_change_to_the_top_eV": -0.1, "rev-vdW-DF2_prefactor_over_the_top_at_300_°C_per_s": "2.9e+14", "log10_rate_constant_per_s": {"rev-vdW-DF2": [4.2, 6.1, 7.4], "r²SCAN+rVV10": [3.9, 5.8, 7.2], "optB88-vdW": [4.5, 6.3, 7.6], "RPBE": [12.3, 12.8, 13.1], "range": [8.4, 7.0, 5.9], "range_without_RPBE": [0.6, 0.5, 0.4]}}, "from_the_gas": {"about": "Of an ideal gas that is trapped at every collision, and then either leaves or takes this step, on 15 sites a nm². It assumes a free way to where the path begins, which may be a ready hole in the layer, so the real chance may be orders of magnitude lower.", "collisions_per_site_and_s_at_10_Pa": [6400.0, 5800.0, 5400.0], "log10_chance_per_collision_if_the_way_in_is_free": {"rev-vdW-DF2": [-7.9, -7.3, -6.9], "r²SCAN+rVV10": [-7.9, -7.4, -7.0], "optB88-vdW": [-5.3, -5.2, -5.1], "RPBE": [-26.5, -22.7, -20.0], "range": [21.2, 17.5, 14.9], "range_without_RPBE": [2.6, 2.2, 1.9]}}}, "in_rev-vdW-DF2": {"apart": {"Al(N(CH3)2)3*": "N to 1 Al (×2); Al to a spectator's I"}, "along_the_path": {"before": {"eV_against_the_top_on_the_structures_mesh": -0.89, "parting_Al1–N24_Å": 1.98, "bonded": "N to 1 Al; Al to a spectator's I"}, "top": {"eV_against_the_top_on_the_structures_mesh": 0.0, "parting_Al1–N24_Å": 3.1, "bonded": "N to 1 Al; Al to a spectator's I"}, "after": {"eV_against_the_top_on_the_structures_mesh": -0.67, "parting_Al1–N24_Å": 4.44, "bonded": "N to 1 Al and 1 Sc; Al to a spectator's I"}}, "at_the_top": {"bonds_to_the_slab_Å": {"N24–Al(s)": [1.9]}, "own_bonds_Å": {"Al1–N6": 1.78, "C2–N6": 1.46, "N6–C7": 1.45, "Al1–N15": 1.79, "C11–N15": 1.46, "N15–C16": 1.45, "C20–N24": 1.47, "N24–C25": 1.47}, "bader_charge_e": -0.08, "bader_charges_e": {"Al1": 2.28, "C2": 0.35, "N6": -1.42, "C7": 0.35, "C11": 0.34, "N15": -1.42, "C16": 0.36, "C20": 0.3, "N24": -1.38, "C25": 0.3}, "work_function_eV": {"the_layer_alone": 4.62, "with_it": 4.18}, "wavenumbers_cm-1": "170i 43 47 60 80 91 98 106 126 133 144 161 177 182 187 213 230 234 246 246 258 272 280 297 306 380 388 512 584 676 904 966 980 1032 1053 1054 1065 1079 1081 1093 1119 1126 1130 1143 1157 1194 1254 1264 1377 1395 1398 1403 1414 1418 1419 1421 1424 1425 1428 1430 1434 1451 1452 1457 1470 1470 2841 2856 2858 2859 2861 2863 2881 2888 2895 2899 2907 2947 2965 2980 2992 3007 3007 3011", "to_the_nearest_spectators_Å": ["Al1–I(l) 2.55", "H27–I(l) 2.87", "H28–I(l) 2.92"], "structure_Å": "Al1 0.00 0.00 4.50; C2 1.30 1.15 6.73; H3 0.27 1.51 6.87; H4 1.62 0.63 7.65; H5 1.96 2.04 6.61; N6 1.39 0.26 5.58; C7 2.72 -0.31 5.43; H8 3.49 0.47 5.26; H9 2.76 -1.01 4.59; H10 3.01 -0.86 6.35; C11 -2.54 -0.72 5.40; H12 -3.57 -0.55 5.04; H13 -2.60 -0.87 6.49; H14 -2.19 -1.67 4.95; N15 -1.66 0.39 5.05; C16 -2.19 1.65 5.55; H17 -2.33 1.63 6.64; H18 -3.17 1.88 5.09; H19 -1.52 2.49 5.31; C20 0.10 2.75 2.98; H21 -0.94 2.49 2.70; H22 0.21 2.60 4.07; H23 0.23 3.83 2.81; N24 1.05 1.89 2.27; C25 2.38 1.89 2.88; H26 2.30 1.97 3.98; H27 2.90 0.94 2.66; H28 3.04 2.71 2.54; Al(s) 0.80 1.26 0.50; I(l) 0.28 -1.94 2.86; I(l) 4.79 -1.18 2.24; I(l) 2.60 5.58 2.23"}}, "notes": ["Al(N(CH3)2)3* is bound differently on the clean face (Al to 2 Al and 1 Sc; N to 1 Sc; N to 1 Al), so the two faces' values are of unlike states.", "The two faces' tops are bound in unlike ways, so their difference includes a change of path.", "In RPBE the reactant lies above the free molecule at this structure, so barriers and rates from that state mean little there."], "doubts": ["The barrier to getting through the layer from the gas has no estimate here, and may be what limits this step."], "notes_on_the_results": {"doubts": ["Al(N(CH3)2)3*, with the layer, moves an atom of the slab by about 0.82 Å, so it doesn't simply lie on the face as that was cut."]}, "run_times": ["a search for a fragment's layers with the learned potential PET-MAD (133 atoms): 2,016 s on 16 vCPUs (AMD EPYC).", "anneals by molecular dynamics, and relaxations with a learned potential, and not DFT (123 atoms): 58 s on one shared H100.", "relaxations with a learned potential, and not DFT (123 atoms): 1 s on one shared H100.", "rev-vdW-DF2 relaxation of a slab in our DFT code, 5 runs (123 atoms): 94 to 276 s each on 16 vCPUs (AMD EPYC, Intel Xeon).", "rev-vdW-DF2 single point on a slab in our DFT code, with a search for lower electronic states, 4 runs (123 to 151 atoms): 33 to 481 s each on 16 vCPUs (AMD EPYC, Intel Xeon).", "a search for a fragment's poses with the learned potential PET-MAD (140 atoms): 1,860 s on 16 vCPUs (Intel Xeon).", "a search for a step's saddles with the learned potential PET-MAD, 2 runs (140 to 151 atoms): 808 to 3,483 s each on 16 vCPUs (AMD EPYC).", "a search for a fragment's poses among spectators with the learned potential PET-MAD (151 atoms): 1,763 s on 16 vCPUs (AMD EPYC).", "rev-vdW-DF2 search for a saddle and its ends in our DFT code, with the learned potential PET-MAD choosing the steps (151 atoms): 1,442 s on 16 vCPUs (AMD EPYC).", "r²SCAN+rVV10 single point on a slab in our DFT code, with a search for lower electronic states, 2 runs (123 to 151 atoms): 162 to 208 s each on 16 vCPUs (AMD EPYC, Intel Xeon).", "optB88-vdW single point on a slab in our DFT code, with a search for lower electronic states, 2 runs (123 to 151 atoms): 88 to 118 s each on 16 vCPUs (Intel Xeon).", "RPBE single point on a slab in our DFT code, with a search for lower electronic states, 2 runs (123 to 151 atoms): 47 to 82 s each on 16 vCPUs (Intel Xeon).", "rev-vdW-DF2 force constants of an adsorbate by finite differences in our DFT code, 5 runs (151 atoms): 992 to 2,321 s each on 16 vCPUs (AMD EPYC, Intel Xeon)."]}